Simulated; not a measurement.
{"property": "capture of carriers at a defect's level", "host": "α-Al₂O₃", "formula": "Al2O3", "space_group": "R-3c", "defect": "Cl on a site of O next to Mg on a site of Al", "symbol": "Cl_O–Mg_Al", "level": "(+2/+1)", "series": ["Capture at the levels of Cl_O–Mg_Al in α-Al₂O₃", "Capture at the (+2/+1) level of Cl_O in α-Al₂O₃, alone and with a neighbouring defect", "Capture at the (+2/+1) level of Mg_Al in α-Al₂O₃, alone and with a neighbouring defect"], "method": "Every value is calculated by DFT, and not measured, in our plane-wave PAW DFT code. Each is under its method's name: the screened hybrid HSE06; DD-r²SCAN, which is r²SCAN with a share of 1/ε∞ = 0.322 of unscreened exact exchange; the middle-range hybrid HISS; or plain r²SCAN, whose gap is too narrow. The cell has 190 sites, on r²SCAN's lattice, with one mean-value k-point and smooth cutoffs centred on 510 eV (HSE06 and HISS) and 540 eV (DD-r²SCAN and r²SCAN). Each charge's start came from a search of many sites, shapes and spins in r²SCAN and HSE06, on an earlier build. HSE06 relaxed those starts. To find two states that a downhill path joins, one charge's structure is then given the other charge and relaxed. Each method relaxed both states at those spins, and followed each along the line through the minima, with closed shells kept unpolarised. Lower electronic states were searched for at both minima's structures, and not at the other points. The points take a looser SCF tolerance than the default, which moved a test's energy by under 0.2 meV. Where the carrier leaves its orbital on the defect, the difference of the two curves is extended as a straight line. Levels have Kumagai and Oba's correction (Phys. Rev. B 89, 195205), and count from that method's own band edges. The ions beyond the cell are added, as a second vibration that a point charge displaces, to the relaxation energies, Huang–Rhys factors, light, barriers and cross-sections. Cross-sections follow Alkauskas, Yan and Van de Walle (Phys. Rev. B 90, 075202), on each method's anharmonic curves. All take HSE06's electron–phonon coupling with the bands within 26 meV of the edge, uncorrected for the cell's charge, and a point charge's Sommerfeld factor at HSE06's harmonic mean mass. That analysis is by our own code. There is no spin–orbit coupling, dispersion term, vibrational entropy or narrowing of the gap by vibrations.", "lab_check": {"result": "This kind missed most of the marks that were set before it was compared with measurements. Only its levels passed. The figures are HSE06's, mostly for Si, Ge and GaN, and no gate oxide or silicon nitride was checked.", "levels": "Passed in HSE06 and DD-r²SCAN, and missed in the other two. 55 of 57 were found, and missed by 0.13 eV on average (10% of the gap), and by up to 0.67. DD-r²SCAN's missed by 0.13, HISS's by 0.18 and r²SCAN's by 0.28. Differences within a host missed by 0.14 eV, which is 90% of their mean size, though those over 0.2 eV had the right sign in 93% of pairs. The only three in oxides (Ga₂O₃ and ZnO) were all about 0.4 eV too shallow (34 to 71% of their depth). HSE06's gaps of GaN and AlN are 8% too narrow, and the other hybrids' 5 to 16% too wide. Oxides' gaps may be further off.", "relaxation_energies": "Missed. 20 were too large by 0.17 eV on average (53% of the measured mean), as an offset and not a factor, and the other hybrids' were larger still. In GaN about 0.07 eV of that comes from how the measured ones are defined. Changes within a host were good to 28%, and those over 0.1 eV had the right sign in 96% of pairs. Ten phonon energies were 37% too low, largely as they leave out the ions beyond the cell.", "light": "Missed. All 16 energies were too low, by 0.45 eV on average (17%; DD-r²SCAN's missed by 12% and HISS's by 11%) and by up to 1.3 in ZnO, though changes over 0.2 eV within a host all had the right sign. Ten widths in GaN were within 11% on average, but their order was unreliable.", "cross_sections": "Missed badly. 30 of 44 got a value. The 16 that release under three times their relaxation energy were off by a median factor of 10, and by up to 10⁵. The other 14 were off by a median factor of about 6,000, and by up to 10¹⁰ or more, nearly all too low, as were all 7 at attractive centres.", "barriers": "Missed. The cross-sections' own had a value for only 11, which missed by 0.02 eV on average, or as much as their size. Of the 16 classical barriers on the curves, 8 were under 0.1 eV, and the rest were 0.12 to 2.3 eV. So a high barrier or a small cross-section here doesn't show that the real capture is slow."}, "known_error": "A random sample, of 69 levels of 25 defects, was repeated in HSE06 in a cell about twice as large, at one k-point. In gaps over 2 eV the levels moved by 0.3% of the gap on average, the relaxation energies by 1.5% of their mean and the barriers by 5% of theirs. In narrower gaps those were 1.3%, 7% and 27%, the last mostly in a few cases. Cross-sections typically moved under twofold, but at worst by over 10⁵ (in Ge). By the later, fuller set of those repeats, about one in nine distances between the minima, and one in seven Huang–Rhys factors, moved by 10% or more. Searching 26 crossings in all coordinates changed their barriers by about 20% of their mean, and lowered 5 by over 0.1 eV. In a small cell, VASP's HSE06 repeated 172 sums of the two relaxation energies to 0.3% of their mean in the wider gaps, and to 0.5% in the narrower. In one more it ended in another electronic state, and was 55% higher. A barrier that rests on an extended curve is rough. Searching 61 defects again, with three times the random moves, found a lower state at 7 of their 183 stable charges (4%).", "definitions": "Q is the mass-weighted distance along the straight line from the higher charge's minimum (x = 0) to the lower's (x = 1). A charge's relaxation energy is its energy at the other's structure above its own minimum. Its phonon energy is from the cell's curvature along Q about that minimum, and its Huang–Rhys factor counts the phonons in its relaxation. A barrier on the curves is the least classical energy at which the two states meet, with the carrier at its band's edge. Tunnelling or a crossing off the line can make a real activation energy far lower, and a repulsive centre's field adds to it. Marcus's is (released − λ)²/4λ, for the mean relaxation energy λ, where the two are within twofold. A capture is inverted if it releases more than the final charge's relaxation energy. Light's energies are vertical ones, between the level and that band's edge. They're given where they lie in the gap and both charges keep the carrier on the defect, and don't show that it glows. A width is at half height, for a Gaussian. It takes one vibration along the line for all those in the cell, and so is narrower than they would give wherever soft and stiff ones both take part. A cross-section is for direct capture by many phonons alone, into one final structure, and is the coefficient over √(3kT/m), with the density-of-states mass. It leaves out capture through excited or hydrogen-like states, other vibrations, Auger capture and light, so a real one can be far larger. The carrier is taken to be in its band, though many oxides trap holes by themselves. A host's atom between the sites, with an empty site beside it, has sometimes just swung aside by about 1 Å, with its bonds whole. A small v is a vacancy.", "notes_with_values_in_HSE06_unless_they_name_another_method": ["Some of these results are doubtful; see the notes after them."], "band_gap_eV": {"HSE06": 8.11, "DD-r²SCAN": 10.15, "HISS": 9.45, "r²SCAN": 7.15}, "level_above_valence_band_eV": {"HSE06": 0.72, "DD-r²SCAN": 1.77, "HISS": 1.21, "r²SCAN": 0.07}, "distance_between_the_minima_u½Å": {"HSE06": 1.76, "DD-r²SCAN": 1.85, "HISS": 1.86, "r²SCAN": 1.55}, "longest_move_of_an_atom_Å": {"HSE06": 0.16, "DD-r²SCAN": 0.18, "HISS": 0.18, "r²SCAN": 0.13}, "part_of_each_relaxation_energy_from_ions_beyond_the_cell_eV": 0.39, "states": [{"charge": 2, "net_spin_μB": 2, "structure_in_HSE06": "One Mg lies between the sites, with 6 O at 1.90 to 2.25 Å and 1 Cl at 2.84 Å. One Cl lies on a 4-fold site of O, with 3 Al at 2.19 to 2.24 Å, 6 O at 2.58 to 2.77 Å and 1 Mg at 2.84 Å. A 6-fold site of Al is empty, 1.36 Å from the Mg and 1.76 Å from the Cl. Those two atoms are 2.84 Å apart.", "relaxation_is_a_rough_one_from_an_extended_curve_in": "r²SCAN", "relaxation_energy_eV": {"HSE06": 1.21, "DD-r²SCAN": 1.54, "HISS": 1.52, "r²SCAN": 0.87}, "phonon_energy_meV": {"HSE06": 50, "DD-r²SCAN": 53, "HISS": 53, "r²SCAN": 45}, "Huang_Rhys_factor": {"HSE06": 20.0, "DD-r²SCAN": 25.0, "HISS": 25.0, "r²SCAN": 14.0}}, {"charge": 1, "net_spin_μB": 1, "structure_in_HSE06": "One Mg lies between the sites, with 6 O at 1.88 to 2.33 Å and 1 Cl at 2.82 Å. One Cl lies on a 4-fold site of O, with 3 Al at 2.15 to 2.24 Å, 6 O at 2.63 to 2.74 Å and 1 Mg at 2.82 Å. A 6-fold site of Al is empty, 1.29 Å from the Mg and 1.83 Å from the Cl. Those two atoms are 2.82 Å apart.", "relaxation_energy_eV": {"HSE06": 1.37, "DD-r²SCAN": 1.65, "HISS": 1.65, "r²SCAN": 0.96}, "phonon_energy_meV": {"HSE06": 56, "DD-r²SCAN": 58, "HISS": 58, "r²SCAN": 52}, "Huang_Rhys_factor": {"HSE06": 21.0, "DD-r²SCAN": 25.0, "HISS": 25.0, "r²SCAN": 15.0}}], "electron_capture": {"reaction": "Cl_O–Mg_Al(+2) + e⁻ → Cl_O–Mg_Al(+1)", "centre": "attractive", "energy_released_eV": {"HSE06": 7.4, "DD-r²SCAN": 8.38, "HISS": 8.23, "r²SCAN": 7.08}, "barrier_rests_on_an_extended_curve_in": "HSE06, DD-r²SCAN, HISS and r²SCAN", "barrier_on_the_curves_eV": {"HSE06": "over 2.5", "DD-r²SCAN": "over 2.5", "HISS": "over 2.5", "r²SCAN": "over 2.5"}, "Marcus's_barrier_eV": {"HSE06": "over 2.5", "DD-r²SCAN": "over 2.5", "HISS": "over 2.5", "r²SCAN": "over 2.5"}, "emitted_light_eV": {"HSE06": 6.03, "DD-r²SCAN": 6.73, "HISS": 6.58, "r²SCAN": 6.12}, "its_width_at_0_K_eV": {"DD-r²SCAN": 0.77, "HISS": 0.78, "r²SCAN": 0.59}, "absorbed_light_that_frees_the_carrier_eV": {"DD-r²SCAN": 9.92}, "doubts_on_the_cross_section": "In HSE06 the capture releases over three times its relaxation energy, where one vibration gives far too little, and other routes usually take over. An attractive centre often captures much faster through its hydrogen-like states.", "direct_multiphonon_cross_section_at_300_K_cm²": {"HSE06": "under 1e-24", "DD-r²SCAN": "under 1e-24", "HISS": "under 1e-24", "r²SCAN": "under 1e-24"}, "in_HSE06": {"coupling_eV_per_u½Å": 0.022, "coupling_taken_at": "Cl_O–Mg_Al(+1)", "Sommerfeld_factor_at_300_K": 20.0}}, "hole_capture": {"reaction": "Cl_O–Mg_Al(+1) + h⁺ → Cl_O–Mg_Al(+2)", "centre": "repulsive", "energy_released_eV": {"HSE06": 0.72, "DD-r²SCAN": 1.77, "HISS": 1.21, "r²SCAN": 0.07}, "barrier_rests_on_an_extended_curve_in": "DD-r²SCAN and r²SCAN", "barrier_on_the_curves_eV": {"HSE06": 0.07, "DD-r²SCAN": 0.01, "HISS": 0.02}, "Marcus's_barrier_eV": {"HSE06": 0.06, "DD-r²SCAN": 0.0, "HISS": 0.02, "r²SCAN": 0.19}, "emitted_light_eV": {"DD-r²SCAN": 0.23}, "absorbed_light_that_frees_the_carrier_eV": {"HSE06": 2.09, "DD-r²SCAN": 3.42, "HISS": 2.86, "r²SCAN": 1.03}, "doubts_on_the_cross_section": "In HSE06 the curves cross close to the minimum at which the coupling was taken, where a coupling that is linear in the move vanishes, so the cross-section may be off tenfold or more, mostly by being too small.", "direct_multiphonon_cross_section_at_300_K_cm²": {"HSE06": 5.3e-19, "r²SCAN": 3e-20}, "in_HSE06": {"coupling_eV_per_u½Å": 0.086, "coupling_taken_at": "Cl_O–Mg_Al(+1)", "Sommerfeld_factor_at_300_K": 0.0013, "coefficient_at_300_K_cm³_per_s": 4.3e-12, "cross_section_cm²": {"150 K": 5.1e-20, "450 K": 1.8e-18}, "its_activation_energy_near_300_K_eV": 0.08}}, "agreement_between_methods": {"the_level_lies": {"in the gap's lower half": "HSE06, DD-r²SCAN, HISS and r²SCAN"}, "the_lower_barrier_on_the_curves_is": {"the hole's": "HSE06, DD-r²SCAN, HISS and r²SCAN"}, "the_electron's_capture_is": {"inverted": "HSE06, DD-r²SCAN, HISS and r²SCAN"}, "the_hole's_capture_is": {"not inverted": "HSE06, HISS and r²SCAN", "inverted": "DD-r²SCAN"}, "range_of_λ_among_the_hybrids_as_percent_of_its_mean": 20}, "atoms_in_HSE06": {"orbital_that_takes_the_carrier": "By Löwdin's projections at x = 0.5 and one k-point, which can make like atoms differ, it has 64% on O6 (mostly p), 14% on O11 (mostly p) and 6% on Cl1 (mostly p), and 4% on the half of the atoms that is furthest from the defect.", "bonds_and_near_distances_that_change_most_Å_from_+2_to_+1": ["Al3–O6 2.044 → 1.881", "Al4–O10 1.935 → 2.072", "Al4–O6 1.920 → 1.789", "Al5–O13 1.872 → 1.966", "O9–Al3 1.833 → 1.925", "O11–Al6 2.023 → 1.941"], "columns": "atom | place at x = 0, in Å from the defect's middle | move to x = 1, in Å | moments at x = 0 and 1, in μB | Bader charges likewise", "nearest_atoms": ["Mg1 | 0.18 0.38 1.30 | -0.01 0.01 -0.07 | 0.00 0.00 | 1.74 1.74", "Cl1 | -0.41 -0.76 -1.24 | -0.01 -0.11 0.01 | 0.07 0.01 | -0.84 -0.88", "O1 | 1.02 1.98 0.75 | 0.02 0.01 0.01 | 0.02 0.01 | -1.70 -1.71", "O2 | 1.25 -1.13 0.82 | 0.01 0.00 0.01 | 0.00 0.00 | -1.71 -1.71", "O3 | -1.67 0.28 0.86 | -0.01 -0.01 0.01 | 0.00 0.00 | -1.71 -1.71", "Al1 | -2.41 -0.98 -0.38 | 0.00 0.00 -0.01 | 0.00 0.00 | 2.58 2.58", "Al2 | 0.31 -2.54 -2.35 | 0.01 -0.01 -0.01 | 0.00 0.00 | 2.58 2.57", "O4 | -0.49 -1.03 2.89 | 0.00 -0.01 0.00 | 0.00 0.00 | -1.73 -1.73", "O5 | -0.65 1.71 2.87 | 0.00 0.00 -0.01 | 0.00 0.00 | -1.73 -1.73", "Al3 | 0.29 0.47 -2.97 | -0.04 0.07 0.14 | 0.01 0.01 | 2.58 2.58", "O6 | -0.49 1.81 -1.64 | 0.01 -0.08 0.07 | 0.71 0.02 | -1.07 -1.69", "O7 | 1.80 0.48 2.87 | 0.01 0.00 0.01 | 0.00 0.00 | -1.73 -1.73", "O8 | 1.88 0.36 -1.66 | 0.01 0.01 0.04 | 0.69 0.71 | -1.09 -1.07", "O9 | 0.96 -1.11 -3.61 | -0.01 0.02 0.03 | 0.01 0.01 | -1.71 -1.71", "Al4 | 0.27 3.16 -0.50 | -0.04 -0.11 -0.08 | 0.01 0.00 | 2.59 2.59", "Al5 | -2.27 1.75 -2.27 | 0.11 0.01 0.04 | 0.01 0.00 | 2.59 2.59", "O10 | 0.96 4.44 0.77 | -0.01 0.00 0.00 | 0.00 0.00 | -1.72 -1.72", "O11 | -1.40 3.01 -3.53 | -0.05 0.04 -0.08 | 0.14 0.00 | -1.61 -1.72", "O12 | 3.31 0.49 -3.52 | 0.01 0.01 0.00 | 0.19 0.16 | -1.57 -1.60", "O13 | -3.62 1.75 -3.56 | 0.01 0.01 0.01 | 0.00 0.00 | -1.73 -1.72", "Al6 | -2.16 1.75 -4.91 | 0.00 0.03 0.03 | 0.00 0.00 | 2.59 2.59"]}, "curves_in_HSE06": {"columns": "x | Q in u½Å | the cell's energy in eV above its own minimum, of Cl_O–Mg_Al(+2) | of Cl_O–Mg_Al(+1). Brackets mark a point that the curve leaves out, as one charge's electrons are changing their state there or before it, and a dash one that wasn't obtained.", "points": ["-1.63 | -2.87 | 2.608 | –", "-1.21 | -2.12 | 1.405 | –", "-0.80 | -1.40 | 0.604 | (2.233)", "-0.39 | -0.69 | 0.145 | (1.548)", "0.00 | 0.00 | 0.000 | (0.977)", "0.25 | 0.44 | 0.057 | 0.597", "0.50 | 0.88 | 0.224 | 0.274", "0.75 | 1.32 | 0.488 | 0.070", "1.00 | 1.76 | 0.815 | 0.000", "1.36 | 2.39 | (1.256) | 0.148", "1.71 | 3.01 | – | 0.611", "2.06 | 3.63 | – | 1.413", "2.42 | 4.27 | – | 2.616"]}, "host_crystal": {"primitive_cell_Å": ["-4.7596 0.0000 0.0000", "2.3798 -4.1219 0.0000", "-2.3798 1.3740 4.3321"], "supercell_matrix": [[-2, -3, -1], [0, 2, -1], [3, 0, -1]], "nearest_image_Å": 12.7, "means_over_directions_in_r²SCAN": {"optical_permittivity": 3.1, "static_permittivity": 10.1, "mean_longitudinal_optical_phonon_meV": 108}, "masses_of_one_band_and_valley_in_HSE06": {"electron": {"density_of_states": 0.38, "harmonic_mean": 0.38}, "hole": {"density_of_states": 2.1, "harmonic_mean": 0.9}}}, "notes_on_the_results": {"notes_with_values_in_HSE06_unless_they_name_another_method": ["In Cl_O–Mg_Al(+2), Mg has left its site.", "The search for starts, in HSE06 or r²SCAN, met a state well under its own lowest Cl_O–Mg_Al(+2), at this charge or another, in which the host had rearranged further or another defect had formed. That state wasn't taken as a start.", "In Cl_O–Mg_Al(+1), Mg has left its site.", "Cl_O–Mg_Al(+1) is never the lowest charge (a negative U), by at least 0.09 eV: +2 and 0 are equal at 0.61 eV from the valence band's edge.", "In HSE06 the carrier changes its orbital on the defect between the minima. The curves keep to one orbital, so barriers beyond that change are less sure.", "In r²SCAN the carrier moves to other atoms on the way to the conduction band, and the curves follow it. Its first orbital might give a lower barrier."]}, "run_times": ["HSE06 relaxation and search for lower electronic states in our DFT code, 3 runs (190 atoms): 25 to 36 s each on one H100.", "HSE06 in our DFT code: both charges' relaxations, the points of both curves, and the searches for lower electronic states (190 atoms): 196 s on one H100.", "HSE06 relaxation of the perfect supercell, and band edges in the primitive cell, in our DFT code (190 atoms): 22 s on one H200.", "HSE06 electron–phonon couplings with the band edges in our DFT code (190 atoms): 130 s on one H100.", "DD-r²SCAN in our DFT code: both charges' relaxations, the points of both curves, and the searches for lower electronic states (190 atoms): 323 s on one H100.", "DD-r²SCAN relaxation of the perfect supercell, and band edges in the primitive cell, in our DFT code (190 atoms): 14 s on one H200.", "HISS in our DFT code: both charges' relaxations, the points of both curves, and the searches for lower electronic states (190 atoms): 230 s on one H100.", "HISS relaxation of the perfect supercell, and band edges in the primitive cell, in our DFT code (190 atoms): 28 s on one H200.", "r²SCAN in our DFT code: both charges' relaxations, the points of both curves, and the searches for lower electronic states (190 atoms): 1,306 s on 32 vCPUs (AMD EPYC 9755).", "r²SCAN relaxation of the perfect supercell, and band edges in the primitive cell, in our DFT code (190 atoms): 12 s on 32 vCPUs (AMD EPYC)."]}